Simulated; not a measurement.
{"formula": "Sc2ZrZn5", "space_group": "I4/mmm", "property": "optical response and colour of a metal", "method": {"name": "r²SCAN", "program": "dft", "known_error": "In our tests on 21 metals, its reflectance near 633 nm missed the measured one by 4 percentage points in the median, but by 19 to 28 in copper, TiN and AuAl₂, and in an earlier test by 38 in VN."}, "notes": ["The spectrum is that of independent particles, without local fields or spin–orbit coupling. The free electrons' damping isn't calculated, but taken as 0.1 eV. The transitions between bands are smeared by 0.1 eV, and their lifetimes, which would smooth peaks and dips, are left out.", "A reflectance is a flat surface's at normal incidence, and the colour is that of its mirror reflection in daylight. They and ε are means over polarisations. The film is free-standing and has that mean ε, and the sunlight is AM1.5G. The sphere is far smaller than the wavelength, and a value for a range is a mean over photon energy. The dip is the lowest clear local minimum from 390 to 750 nm, and its place is only rough.", "These are the figures of the magnetic order that is given, and can change much with that order. The plasma energy and colour can be far off if the moments are false.", "The lowest plasmon is taken as the first energy at which ε₁ rises through zero with an ε₂ under 2, or under 5 if that zero is sharp. The strongest peak of energy loss can lie far higher. Over 8 eV ε₁ often grazes zero, so the plasmon can be many eV wide, and another zero could have counted. Its energy hasn't been tested against measurement."], "caution": "The crystal's structure or ground state is in some doubt; see the notes after the results.", "structure": {"cell": {"a": 4.518, "c": 13.403}, "sites": [["Sc", "4e", 0, 0, 0.2602], ["Zr", "2a", 0, 0, 0], ["Zn", "2b", 0, 0, 0.5], ["Zn", "8g", 0, 0.5, 0.1188]], "relaxed_in": "r²SCAN", "starting_structure": "a calculated one from the Alexandria database"}, "values": {"unscreened_plasma_energy_of_free_electrons_eV": 2.89, "least_unscreened_plasma_energy_over_polarisations_eV": 2.69, "polarisation_of_plasmon_and_onset": "none, as they are those of the mean ε", "lowest_plasmon_eV": 14.02, "interband_onset_eV": null, "reflectance_percent": {"450 nm": 49, "550 nm": 52, "633 nm": 53, "650 nm": 53}, "permittivity_at_633_nm": {"ε1": 1.5, "ε2": 21}, "dip_in_reflectance": {"wavelength_nm": 440, "reflectance_percent": 48}, "interband_ε2": {"0.5 eV": 54, "0.75 eV": 50, "1 eV": 31, "1.25 eV": 27, "1.5 eV": 23, "2 eV": 20, "3 eV": 16, "5 eV": 9.0}, "colour_CIELAB": {"L*": 77, "a*": 1, "b*": 3, "C*": 3}, "sunlight_absorbed_by_an_opaque_piece_percent": 45, "daylight_through_a_10_nm_film_percent": 24, "width_of_hyperbolic_range_eV": 0.0, "absorption_of_a_small_sphere_in_water_um2_per_um3": {"400 to 700 nm": 14, "700 to 1350 nm": 5.5}, "mean_interband_ε2_from_800_to_2500_nm": 36}, "ground_state": {"method": "r²SCAN", "program": "dft", "energy_above_hull_meV_per_atom": 76, "magnetic_order": "ferromagnetic"}, "notes_on_the_results": {"notes": ["The free electrons' plasma energy is 2.89 eV (3.0 across c and 2.7 along c). The mean ε₁ first rises through zero at 0.49 eV, but with an ε₂ of 62 that is too damped to count as a plasmon. The lowest zero that is sharp, or has little loss, is the plasmon at 14.02 eV.", "The mean ε₂ of the transitions between bands is already over 1 at 0.3 eV, the lowest energy that is looked at, so no onset is given. A clear window, in which it stays under 1 just above the plasmon, is looked for only where the plasmon lies under 5 eV.", "At 633 nm, by axis, ε is 2.4 + 20i across c and −0.15 + 23i along c. Depending on the polarisation, it reflects 52% across c and 56% along c, a contrast of 4 points.", "The absorption of a small sphere of it in water has no strong, clear peak between 0.5 and 5 eV, but rises to 53 μm² per μm³ by 5 eV. The sphere's plasmon needs ε₁ near −3.5 and a small ε₂.", "From 1.94 eV to 3.15 eV, ε₁ is negative for one polarisation and positive for another, and that is the widest of several such stretches. But to count as hyperbolic it has to be larger in size than ε₂ in both, and no such range is 0.05 eV wide. Within that stretch it comes nearest at 2.48 eV, where ε is 2.7 + 15i across c and −2.9 + 16i along c.", "The remaining notes are on the crystal's structure and ground state.", "DFT often gives a metal weak moments that the real one lacks, so this one's may not be real."]}, "run_times": {"this_property": ["r²SCAN single point with independent-particle optics (8 atoms, 800 k-points, 400-point k-mesh for the optics, 104 bands, k·p interpolation between the k-points, spin-polarised): 2.1 min on 4 vCPUs (AMD EPYC)."]}}